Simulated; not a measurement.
{"formula": "In5SnBi2", "space_group": "Pbam", "property": "optical response and colour of a metal", "method": {"name": "r²SCAN+rVV10", "program": "dft", "known_error": "In our tests on 21 metals, its reflectance near 633 nm missed the measured one by 4 percentage points in the median, but by 19 to 28 in copper, TiN and AuAl₂, and in an earlier test by 38 in VN."}, "notes": ["The spectrum is that of independent particles, without local fields or spin–orbit coupling. The free electrons' damping isn't calculated, but taken as 0.1 eV. The transitions between bands are smeared by 0.1 eV, and their lifetimes, which would smooth peaks and dips, are left out.", "A reflectance is a flat surface's at normal incidence, and the colour is that of its mirror reflection in daylight. They and ε are means over polarisations. The film is free-standing and has that mean ε, and the sunlight is AM1.5G. The sphere is far smaller than the wavelength, and a value for a range is a mean over photon energy. The dip is the lowest clear local minimum from 390 to 750 nm, and its place is only rough.", "The lowest plasmon is taken as the first energy at which ε₁ rises through zero with an ε₂ under 2, or under 5 if that zero is sharp. The strongest peak of energy loss can lie far higher. Over 8 eV ε₁ often grazes zero, so the plasmon can be many eV wide, and another zero could have counted. Its energy hasn't been tested against measurement."], "values": {"unscreened_plasma_energy_of_free_electrons_eV": 6.25, "least_unscreened_plasma_energy_over_polarisations_eV": 5.76, "polarisation_of_plasmon_and_onset": "along c", "lowest_plasmon_eV": 11.57, "interband_onset_eV": null, "reflectance_percent": {"450 nm": 82, "550 nm": 80, "633 nm": 81, "650 nm": 82}, "permittivity_at_633_nm": {"ε1": -32, "ε2": 25}, "dip_in_reflectance": {"wavelength_nm": 570, "reflectance_percent": 80}, "interband_ε2": {"0.5 eV": 195, "0.75 eV": 108, "1 eV": 79, "1.25 eV": 56, "1.5 eV": 39, "2 eV": 24, "3 eV": 10, "5 eV": 1.8}, "plasmonic_quality_−ε1/ε2_at_633_nm": 1.3, "colour_CIELAB": {"L*": 92, "a*": 0, "b*": -1, "C*": 1}, "sunlight_absorbed_by_an_opaque_piece_percent": 16, "daylight_through_a_10_nm_film_percent": 12, "width_of_hyperbolic_range_eV": 0.0, "absorption_of_a_small_sphere_in_water_um2_per_um3": {"400 to 700 nm": 6.1, "700 to 1350 nm": 1.5}, "mean_interband_ε2_from_800_to_2500_nm": 86}, "structure": {"cell": {"a": 7.378, "b": 13.985, "c": 4.292}, "sites": [["In", "2a", 0, 0, 0], ["In", "4g", -0.0106, 0.2435, 0], ["In", "4h", 0.2599, 0.8761, 0.5], ["Sn", "2c", 0, 0.5, 0], ["Bi", "4h", 0.2433, 0.6271, 0.5]], "relaxed_in": "r²SCAN+rVV10", "starting_structure": "a calculated one from the Alexandria database"}, "ground_state": {"method": "r²SCAN+rVV10", "program": "dft", "energy_above_hull_meV_per_atom": 77, "magnetic_order": "none"}, "notes_on_the_results": {"notes": ["The free electrons' plasma energy is 6.25 eV (5.8 along a, 6.1 along b and 6.9 along c). The plasmon is given for light polarised along c, where the crystal conducts best. With the transitions between bands, the lowest plasmon lies at 11.57 eV, where that polarisation's ε₁ rises through zero and ε₂, with the free electrons' part, is 0.23.", "For light polarised along c, the ε₂ of the transitions between bands is already over 1 at 0.3 eV, the lowest energy that is looked at, so no onset is given. A clear window, in which it stays under 1 just above the plasmon, is looked for only where the plasmon lies under 5 eV.", "At 633 nm, depending on the polarisation, it reflects 82% along a, 84% along b and 77% along c, a contrast of 7 points.", "The absorption of a small sphere of it in water has no strong, clear peak between 0.5 and 5 eV, but rises to 68 μm² per μm³ by 5 eV. The sphere's plasmon needs ε₁ near −3.5 and a small ε₂."]}, "run_times": {"this_property": ["r²SCAN+rVV10 single point with independent-particle optics (16 atoms, 150 k-points, 75-point k-mesh for the optics, 233 bands, k·p interpolation between the k-points): 2.1 min on 16 vCPUs (Intel Xeon)."]}}